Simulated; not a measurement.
{"formula": "LaMg2Pd4Zn", "space_group": "R-3m", "property": "Bader charges", "method": {"name": "r²SCAN, with Bader's analysis of the density", "program": "our DFT code", "known_error": "In our tests on over 100 crystals, our DFT code's and VASP's mean charges of an element differed by 0.01 e in the median, and by about 0.3 e at most, in perchlorates, where our DFT code's match a calculation with all the electrons."}, "notes": ["Sites are numbered by element in the order of the structure's list, and are given only where an element's atoms differ by 0.05 e or more.", "A Bader charge is not an oxidation state: in a salt it's usually smaller, and in an alloy it also counts how the atoms share the space.", "Our own script averages the atoms' charges, and gives any maximum of the density on a bond between two like atoms of a non-metal or metalloid to those atoms.", "Electrons between the atoms, as in an electride, count as an atom's unless the density has a maximum there."], "structure": {"cell": {"a": 4.384, "c": 26.432}, "sites": [["La", "3a", 0, 0, 0], ["Mg", "6c", 0, 0, 0.2339], ["Pd", "6c", 0, 0, 0.1321], ["Pd", "6c", 0, 0, 0.4028], ["Zn", "3b", 0, 0, 0.5]], "relaxed_in": "r²SCAN", "starting_structure": "a calculated one from the Alexandria database"}, "values": {"mean_charges_e": {"La": 1.51, "Mg": 1.54, "Pd": -1.23, "Zn": 0.33}, "charges_of_unlike_sites_e": {"Pd1": -0.99, "Pd2": -1.47}, "mean_basin_volumes_Å3": {"La": 23.2, "Mg": 6.0, "Pd": 24.8, "Zn": 12.4}}, "ground_state": {"method": "r²SCAN", "program": "our DFT code", "energy_above_hull_meV_per_atom": 92, "magnetic_order": "none"}, "run_times": {"this_property": ["Our DFT code, r²SCAN single point with Bader charges (8 atoms, 722 k-points): 46 s on 4 vCPUs (Intel Xeon)."]}}